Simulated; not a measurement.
{"formula": "Ag2Ga2TeSe3", "space_group": "C2", "property": "surface energy and band edges", "of": {"face": "(0 0 1)", "terminations": ["Ag, with Te at 0.68 Å beneath it as cut", "Se, with Ga at 0.55 Å beneath it as cut"]}, "method": {"name": "r²SCAN+rVV10 on a slab, with HSE06 for the band edges that are marked so", "program": "dft", "known_error": "In our tests on ten faces, ionisation energies were on average 0.4 eV off in HSE06 and 0.8 in r²SCAN, and up to 1.1 and 1.7 too low (MgO), and seven faces' affinities 0.3 and 0.4 eV off on average, and up to 0.9 and 1.2; the surface energy is untested."}, "notes": ["The cut breaks 7.9 Ag–Se (2.63 to 2.65 Å) and 2.6 Ga–Te (2.60 Å) bonds per nm², for the two new faces together.", "The slab's two sides differ, so its energy and stress are their means, and any pair of numbers is in the order of the terminations.", "The slab is bare and stoichiometric. A learned potential (PET-OMat) chose its cut and starting positions, from which r²SCAN+rVV10 relaxed it, with its middle held. A reconstruction may have been missed.", "The values leave out spin–orbit coupling.", "The remaining notes are on the crystal's structure and ground state.", "r²SCAN+rVV10 puts Cu's and Ag's filled d levels too high, so such a compound's gap is typically 0.6 to 1.1 eV too narrow, and can close."], "caution": "Some of these results are doubtful; see the notes after them.", "structure": {"cell": {"a": 12.629, "b": 6.01, "c": 6.144, "beta": 117.71}, "sites": [["Ag", "4c", 0.1343, 0, 0.8754], ["Ga", "4c", 0.1276, 0.4748, 0.3867], ["Te", "2a", 0, 0.7146, 0], ["Se", "2b", 0, 0.2561, 0.5], ["Se", "4c", 0.251, 0.2306, 0.286]], "relaxed_in": "r²SCAN+rVV10", "starting_structure": "a calculated one from the Materials Project", "slab": {"atoms": 32, "thickness_A": 21.8, "surface_cell": {"a": 6.01, "b": 6.99, "gamma": 64.5}}}, "values": {"mean_surface_energy_J_per_m2": 0.45, "ionisation_energy_eV": [5.27, 5.63], "electron_affinity_eV": [4.45, 4.81], "ionisation_energy_hse06_eV": [5.56, 5.95], "electron_affinity_hse06_eV": [4.2, 4.58], "mean_tensile_surface_stress_averaged_over_directions_N_per_m": 0.3, "outer_atoms_move_out_from_slab_middle_A": [{"Ag": -0.94}, {"Se": -0.11}]}, "ground_state": {"method": "r²SCAN+rVV10", "program": "dft", "energy_above_hull_meV_per_atom": 12, "magnetic_order": "none"}, "notes_on_the_results": {"notes": ["Relaxing forms new Ag–Ag bonds of 2.88 Å.", "It moves Ag atoms by up to 1.2 Å, so the values are of a face that has rearranged, and may no longer end as it was cut."]}, "run_times": {"this_property": ["The learned potential PET-OMat, first guess at the structure, which DFT may not use (8 atoms): 25 s on 4 vCPUs (Intel Xeon).", "The learned potential PET-OMat, screening and relaxations of candidate slabs, 3 runs (at most 128 atoms): from 47 s (1 face) to 3.8 min (15 faces) on 16 vCPUs (Intel Xeon), summing to 5.8 min.", "r²SCAN+rVV10 single point, 13 runs (cell with vacuum): from 18 s (24 atoms, 9 k-points) to 2.0 min (32 atoms, 25 k-points) on 16 vCPUs (Intel Xeon), summing to 14 min.", "r²SCAN+rVV10 single point, 6 runs: from 16 s (8 atoms, 175 k-points) to 3.1 min (24 atoms, 20 k-points, cell with vacuum) on 4 vCPUs (Intel Xeon), summing to 9.2 min.", "r²SCAN+rVV10 relaxation in a fixed cell (24 atoms, 16 k-points, cell with vacuum, 6 steps): 5 s on one H100 GPU.", "r²SCAN+rVV10 relaxation in a fixed cell, 6 runs (16 k-points, cell with vacuum): from 57 s (24 atoms, 5 steps) to 2.4 min (32 atoms, 5 steps) on 16 vCPUs, summing to 9.2 min.", "r²SCAN+rVV10 relaxation in a fixed cell (24 atoms, 16 k-points, cell with vacuum, 5 steps): 2.0 min on 4 vCPUs (Intel Xeon 6975P-C).", "r²SCAN+rVV10 single point with band energies, 4 runs (32 atoms, bands at 20 k-points, cell with vacuum): from 78 s (20 k-points) to 1.9 min (25 k-points) on 16 vCPUs (Intel Xeon), summing to 6.7 min.", "r²SCAN+rVV10 single point with band energies, 2 runs (8 atoms, bands at 1 k-point): 21 s (75 k-points) and 27 s (5×5×5 k-mesh) on 4 vCPUs (Intel Xeon).", "HSE06 single point with band energies (8 atoms, 75 k-points, bands at 2 k-points): 36 s on 16 vCPUs (AMD EPYC).", "HSE06 single point, 4 runs (24 atoms, 9 k-points, cell with vacuum): 74 s to 3.4 min each on 16 vCPUs (Intel Xeon), summing to 9.0 min.", "Together these used 13 vCPU-hours and 5 s of an H100.", "These runs were for 4 cuts of its faces together."]}}